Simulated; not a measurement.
{"formula": "CoIrSi", "space_group": "P4/nmm", "property": "relaxed structure and formation energy", "method": {"name": "r²SCAN", "program": "our DFT code", "known_error": "On magnetic metals in our tests, it missed measured formation enthalpies by 0.08 eV per atom and volumes by 2% on average. Its competing phases and elements may have used any of our builds. Put on one zero, their energies agreed within 0.13 meV per atom in nine of ten, but about one magnetic run in fifty ended in another state."}, "notes": ["A learned potential took the relaxation's first steps, and DFT finished it. No distortion of lower symmetry was looked for, except any that an order of spins or orbitals brings, so the crystal may be unstable against one.", "The values with spin–orbit coupling rest on a further run, with no atom moved and the spins started along c. All the others leave it out. In our tests on six compounds, our DFT code and VASP differed by 0.01 eV per atom on average in the coupling's effect on the formation energy.", "The hull is built from a list of measured and predicted phases of these elements, in the same method. Most of those were relaxed by a learned potential and then loosely by DFT, which in a few left the potential's cell as it was.", "In our tests the cohesive energies of 22 transition metals missed by 0.4 eV per atom on average, and a compound carries its elements' errors in proportion.", "The states at the Fermi level are averaged over about 0.1 eV.", "The formation energy is relative to ferromagnetic fcc Co (lower in r²SCAN than its usual form), fcc Ir and diamond Si.", "r²SCAN puts the magnetic metals Cr, Fe and Co too low in energy beside many of their compounds, so one that has been made can seem unstable, most of all where that element is among its competing phases. In our tests, the formation energies of CoSb, Co₂P, Zr₂Co, HfCo₂, FeGe, FeSi and Cr₃Si lay about 0.1 to 0.2 eV per atom above measured ones, but those of Pt's alloys with Cr or Fe (CrPt₃, FePt, FePt₃ and Fe₃Pt) lay about as far below.", "r²SCAN can give a metal moments that are too large, or that the real one lacks, and can choose the wrong order."], "structure": {"origin_choice": 2, "cell": {"a": 3.569, "c": 5.835}, "sites": [["Co", "2a", 0.75, 0.25, 0], ["Ir", "2c", 0.25, 0.25, 0.3458], ["Si", "2c", 0.25, 0.25, 0.7463]], "relaxed_in": "r²SCAN", "before_relaxation": {"source": "a calculated one from the Alexandria database", "space_group": "P4/nmm", "origin_choice": 2, "cell": {"a": 3.577, "c": 5.885}, "sites": [["Co", "2a", 0.75, 0.25, 0], ["Ir", "2c", 0.25, 0.25, 0.3489], ["Si", "2c", 0.25, 0.25, 0.7493]]}}, "values": {"formation_energy_eV_per_atom": -0.372, "energy_above_hull_meV_per_atom": 115, "cohesive_energy_eV_per_atom": 5.88, "band_gap_eV": 0.0, "states_at_fermi_level_per_eV_per_atom": 0.63, "unenhanced_sommerfeld_coefficient_mJ_per_K2_per_mol_of_atoms": 1.49, "density_g_per_cm3": 12.48, "volume_Å3_per_atom": 12.39, "magnetic_order": "ferromagnetic", "kind_of_order_is_decided_in_this_method": true, "net_moment_μB_per_formula_unit": 1.7, "formation_energy_with_spin_orbit_eV_per_atom": -0.358, "band_gap_with_spin_orbit_eV": 0.0, "states_at_fermi_level_with_spin_orbit_per_eV_per_atom": 0.55, "dimensions_of_bonding": 3, "is_polar": false, "nearest_neighbours_Å": {"Co–Si": 2.32, "Ir–Si": 2.34}, "neighbours": {"Co": "4 Si at 2.32 Å, 4 Co at 2.52 Å and 4 Ir at 2.69 Å [cuboctahedron]", "Ir": "5 Si (1 at 2.34 and 4 at 2.58 Å), 4 Co at 2.69 Å and 4 Ir at 3.10 Å", "Si": "4 Co at 2.32 Å and 5 Ir (1 at 2.34 and 4 at 2.58 Å)"}, "shortest_distances_of_other_pairs_Å": {"Si–Si": 3.57}, "lowest_mixture_of_other_formulas": [{"formula": "IrSi", "space_group": "Pnma", "share_of_atoms": 0.667, "formation_energy_eV_per_atom": -0.731, "structure_is_from": "the Materials Project"}, {"formula": "Co", "share_of_atoms": 0.333}], "energy_above_that_mixture_meV_per_atom": 115}, "notes_on_the_results": {"notes": ["Another structure of this formula, one built by analogy with a form of MnIrSi, in space group Pnma, lies 83 meV per atom below the crystal. That structure has a formation energy of −0.455 eV per atom and 12.2 Å³ per atom, and is listed with 12 atoms in its primitive cell. On its own mesh of k-points, that structure's gap is zero in r²SCAN."]}, "run_times": {"relaxation_and_ground_state": ["The learned potential PET-OMat, first guess at the structure, which DFT may not use (6 atoms): 7 s on 4 vCPUs (Intel Xeon).", "Our DFT code, r²SCAN single point, 13 runs: from 6 s (6 atoms, 128 k-points, spin-polarised) to 30 s (12 atoms, 200 k-points, spin-polarised, light settings) on 4 vCPUs (Intel Xeon), summing to 3.0 min.", "Our DFT code, r²SCAN single point, 6 runs (spin-polarised): from 5 s (12 atoms, 250 k-points, light settings) to 31 s (12 atoms, 588 k-points) on 16 vCPUs, summing to 96 s.", "Our DFT code, r²SCAN relaxation, 4 runs (spin-polarised): from 9 s (6 atoms, 512 k-points, 6 steps) to 72 s (24 atoms, 144 k-points, 6 steps) on 16 vCPUs, summing to 1.8 min.", "Our DFT code, r²SCAN single point (12 atoms, 196 k-points, spin-polarised, light settings): 33 s on 4 vCPUs (Intel Xeon).", "Our DFT code, r²SCAN single point with band energies (6 atoms, 1,536 k-points, bands at 260 k-points, spin-polarised): 6 s on 16 vCPUs (AMD EPYC).", "Our DFT code, r²SCAN single point with density of states (6 atoms, 256 k-points, 2,048-point k-mesh for the density of states, spin-polarised): 15 s on 4 vCPUs (Intel Xeon).", "Our DFT code, r²SCAN+SOC single point with density of states (6 atoms, 256 k-points, 2,048-point k-mesh for the density of states): 11 s on 16 vCPUs (AMD EPYC).", "Together these used 75 vCPU-minutes."]}}